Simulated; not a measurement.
{"formula": "LaSi2P6", "space_group": "Cmc2_1", "property": "band gap under pressure", "method": {"name": "r²SCAN, from cells of slightly less and more volume with the shape and atoms relaxed, at 0 K", "program": "dft", "known_error": "In our tests of r²SCAN on nine mostly stiff crystals without moments, the gap's dE/d ln V was on average 1.0 eV from the measured one and its dE/dP 7 meV per GPa, though a soft crystal's error per GPa can be many times that."}, "structure": {"cell": {"a": 10.183, "b": 28.373, "c": 10.474}, "sites": [["La", "4a", 0, 0.0413, 0], ["La", "4a", 0, 0.234, 0.4611], ["La", "4a", 0, 0.31, 0.9804], ["La", "4a", 0, 0.4187, 0.575], ["Si", "8b", 0.1608, 0.0807, 0.3981], ["Si", "8b", 0.1707, 0.4336, 0.2164], ["Si", "8b", 0.1712, 0.1785, 0.1899], ["Si", "8b", 0.1772, 0.1649, 0.8569], ["P", "4a", 0, 0.0429, 0.2981], ["P", "4a", 0, 0.0774, 0.7182], ["P", "4a", 0, 0.1554, 0.7239], ["P", "4a", 0, 0.2267, 0.1732], ["P", "4a", 0, 0.3173, 0.6979], ["P", "4a", 0, 0.3455, 0.3666], ["P", "4a", 0, 0.4257, 0.9362], ["P", "4a", 0, 0.4683, 0.113], ["P", "8b", 0.1537, 0.0478, 0.5964], ["P", "8b", 0.1553, 0.3547, 0.223], ["P", "8b", 0.1604, 0.458, 0.8238], ["P", "8b", 0.1653, 0.2669, 0.6898], ["P", "8b", 0.1995, 0.4707, 0.4014], ["P", "8b", 0.2035, 0.156, 0.3953], ["P", "8b", 0.2053, 0.1233, 0.0386], ["P", "8b", 0.2063, 0.2415, 0.8851]], "relaxed_in": "r²SCAN", "starting_structure": "a calculated one from the Materials Project"}, "values": {"gap_slope_with_pressure_meV_per_GPa": -28.6, "gap_slope_with_log_volume_eV": 1.85, "least_direct_gap_slope_with_log_volume_eV": 1.81, "hydrostatic_bulk_modulus_GPa": 64.7}, "ground_state": {"method": "r²SCAN", "program": "dft", "energy_above_hull_meV_per_atom": 0, "band_gap_eV": 1.09, "magnetic_order": "none"}, "notes_on_the_results": {"notes": ["With 2% less and more volume (steps of 0.02 in ln V), and the shape and atoms relaxed, the pressure changes by +1.35 and −1.24 GPa, which is a bulk modulus of 64.7 GPa. Each 1% of volume changes a by 0.25%, b by 0.34% and c by 0.41%.", "The r²SCAN gap changes by −38 meV when squeezed and by +36 meV when stretched, so dE/d ln V is 1.85 eV and dE/dP is −28.6 meV per GPa.", "The least direct gap changes by −37 meV when squeezed and by +35 meV when stretched, so its dE/d ln V is 1.81 eV and its dE/dP is −28.0 meV per GPa.", "The remaining notes are on the crystal's structure and ground state.", "At its size, the gap in r²SCAN is typically 20 to 40% too narrow, by our tests, and can be under half the real one."]}, "run_times": {"this_property": ["r²SCAN relaxation in a fixed cell, 6 runs (72 atoms, 36 k-points): from 91 s (3 steps) to 3.1 min (6 steps) on 16 vCPUs (AMD EPYC), summing to 13 min.", "r²SCAN single point with band energies, 3 runs (72 atoms, 15 k-points, bands at 37 k-points): 97 s to 2.0 min each on 16 vCPUs (AMD EPYC), summing to 5.6 min.", "Together these used 5.0 vCPU-hours."]}}